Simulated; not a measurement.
{"formula": "Ca2AgBiS4", "space_group": "Fmm2", "property": "quasiparticle band gap", "method": {"name": "G₀W₀ from r²SCAN with the DFT code's correction for the incomplete basis, without phonons or spin–orbit coupling, but for the values that name the coupling", "program": "The DFT code, with the basis correction from", "known_error": "In our tests on 29 compounds of Ag, G₀W₀ from r²SCAN with the basis correction and the self-energy's diagonal alone missed 16 measured band gaps by 0.2 eV on average (by 7% in the median) and by 0.4 at worst, and was too wide in 4 and too narrow in 12. It lay from 0.27 eV below to 0.70 eV above the 13 measured optical gaps, which excitons can lower, and differed from them by 9% in the median. Spin–orbit coupling was included in those tests. In our tests on nine simple compounds of Tl, Pb or Bi, with an extrapolated basis, G₀W₀ from r²SCAN was 0.3 eV too wide on average with spin–orbit coupling."}, "notes": ["For the gap with spin–orbit coupling, each band edge is moved as the coupling moves it in r²SCAN.", "Coordinates of k are in the reciprocal axes of the conventional cell.", "The remaining notes are on the crystal's structure and ground state.", "The ground state's two gaps alone don't show whether spin–orbit coupling has inverted the bands."], "values": {"band_gap_eV": 1.54, "gap_type": "indirect, but nearly direct", "valence_top_at": "zone-boundary point k = (0, 0, 1)", "conduction_bottom_at": "zone-boundary point k = (1, 0, 0)", "least_direct_gap_eV": 1.59, "least_direct_gap_at": "zone-boundary point k = (1, 0, 0)", "numerical_error_eV": 0.26, "quasiparticle_weight_at_valence_top": 0.76, "quasiparticle_weight_at_conduction_bottom": 0.79, "gap_between_the_same_states_in_r²SCAN_eV": 1.02, "gap_between_the_same_states_with_bare_exchange_eV": 5.8, "band_gap_with_spin_orbit_eV": 0.84, "gap_type_with_spin_orbit": "indirect", "conduction_bottom_with_spin_orbit_at": "near k = (0.93, 0.01, 0)", "least_direct_gap_with_spin_orbit_eV": 0.92}, "structure": {"cell": {"a": 8.003, "b": 11.466, "c": 8.03}, "sites": [["Ag", "4a", 0, 0, 0], ["Ca", "8b", 0.25, 0.25, 0.2178], ["Bi", "4a", 0, 0, 0.4846], ["S", "8c", 0, 0.2459, 0.4687], ["S", "8d", 0.2394, 0, 0.7117]], "relaxed_in": "r²SCAN", "starting_structure": "a calculated one from the Alexandria database"}, "ground_state": {"method": "r²SCAN", "program": "dft", "energy_above_hull_meV_per_atom": 13, "band_gap_eV": 0.94, "band_gap_with_spin_orbit_eV": 0.26, "magnetic_order": "none"}, "notes_on_the_results": {"notes": ["In r²SCAN the valence-band top lies elsewhere, at the zone-boundary point k = (1, 0, 0). G₀W₀ puts the band there 0.05 eV below its own top.", "On 216 k-points, with the screening and the empty bands cut off at 100 eV, G₀W₀'s gap is an unconverged 1.35 eV between the final edge states. Extrapolating the mesh, from 75 and 216 points, changes that by −0.02 eV. The DFT code's own correction for the incomplete basis, taken from two further runs on 75 k-points, one without it and one with it and with the program's own choice of bands and screening cutoff, changes it by +0.21 eV. The numerical error is about ±0.26 eV, mostly from the basis. The basis's share of that error isn't measured for this crystal, but is taken as 40% of the correction, and at least 0.25 eV.", "The compact d levels of Ag converge very slowly with the basis in GW, so where they form a band edge, the gap rests on the DFT code's correction for that basis, and may be off by a few tenths of an eV.", "With the coupling, r²SCAN's least direct gap is 0.28 eV. Its bands are taken not to be inverted, since the states on the gap's two sides don't exchange their weights on the elements.", "As is usual, this G₀W₀ takes only the self-energy's diagonal, and linearises the quasiparticle equation. The weights Z are from the runs without the basis correction.", "The DFT code gives the quasiparticle levels and their correction for the basis, and our own scripts extrapolate them in k-points and interpolate them onto a denser mesh of k-points."]}, "run_times": {"this_property": ["G₀W₀@r²SCAN quasiparticle energies with their ground state (8 atoms, 32 k-points, 457 bands, 100 eV screening cutoff): 81 s on 4 vCPUs (Intel Xeon).", "G₀W₀@r²SCAN quasiparticle energies with their ground state (8 atoms, 75 k-points, 457 bands, 100 eV screening cutoff): 35 s on 16 vCPUs (Intel Xeon).", "G₀W₀@r²SCAN quasiparticle energies with their ground state (8 atoms, 6×6×6 k-mesh, 457 bands, 100 eV screening cutoff): 81 s on 60 vCPUs (Intel Xeon).", "r²SCAN single point with band energies, 4 runs (8 atoms): from 14 s (128 k-points, bands at 2 k-points) to 24 s (128 k-points, bands at 16 k-points) on 4 vCPUs (Intel Xeon), summing to 70 s.", "G₀W₀@r²SCAN quasiparticle energies without the basis correction, with their ground state (8 atoms, 75 k-points, 457 bands, 100 eV screening cutoff): 77 s on 4 vCPUs (Intel Xeon).", "G₀W₀@r²SCAN quasiparticle energies with the basis correction, with their ground state (8 atoms, 75 k-points, 274 bands, 100 eV screening cutoff): 83 s on 4 vCPUs (Intel Xeon).", "r²SCAN+SOC single point with band energies, 2 runs (8 atoms, 75 k-points): 12 s (bands at 8 k-points) and 33 s (with a search for the band edges over many further k-points) on 16 vCPUs (Intel Xeon).", "Together these used 2.1 vCPU-hours."]}}